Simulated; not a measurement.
{"formula": "BaCu4Ge2", "space_group": "Cmmm", "property": "optical response and colour of a metal", "method": {"name": "r²SCAN", "program": "dft", "known_error": "In our tests on 21 metals, its reflectance near 633 nm missed the measured one by 4 percentage points in the median, but by 19 to 28 in copper, TiN and AuAl₂, and in an earlier test by 38 in VN."}, "notes": ["The spectrum is that of independent particles, without local fields or spin–orbit coupling. The free electrons' damping isn't calculated, but taken as 0.1 eV. The transitions between bands are smeared by 0.1 eV, and their lifetimes, which would smooth peaks and dips, are left out.", "A reflectance is a flat surface's at normal incidence, and the colour is that of its mirror reflection in daylight. They and ε are means over polarisations. The film is free-standing and has that mean ε, and the sunlight is AM1.5G. The sphere is far smaller than the wavelength, and a value for a range is a mean over photon energy. The dip is the lowest clear local minimum from 390 to 750 nm, and its place is only rough.", "r²SCAN puts the filled d bands of Cu too high, so any transitions from them begin too low, in a true metal by some tenths of an eV.", "The lowest plasmon is taken as the first energy at which ε₁ rises through zero with an ε₂ under 2, or under 5 if that zero is sharp. The strongest peak of energy loss can lie far higher. Over 8 eV ε₁ often grazes zero, so the plasmon can be many eV wide, and another zero could have counted. Its energy hasn't been tested against measurement."], "values": {"unscreened_plasma_energy_of_free_electrons_eV": 5.38, "least_unscreened_plasma_energy_over_polarisations_eV": 4.86, "polarisation_of_plasmon_and_onset": "along a", "lowest_plasmon_eV": 12.19, "interband_onset_eV": null, "reflectance_percent": {"450 nm": 48, "550 nm": 53, "633 nm": 49, "650 nm": 49}, "permittivity_at_633_nm": {"ε1": -2.9, "ε2": 14}, "dip_in_reflectance": {"wavelength_nm": 680, "reflectance_percent": 48}, "interband_ε2": {"0.5 eV": 32, "0.75 eV": 21, "1 eV": 13, "1.25 eV": 10, "1.5 eV": 12, "2 eV": 14, "3 eV": 8.0, "5 eV": 6.7}, "plasmonic_quality_−ε1/ε2_at_633_nm": 0.2, "colour_CIELAB": {"L*": 77, "a*": -5, "b*": 3, "C*": 6}, "sunlight_absorbed_by_an_opaque_piece_percent": 41, "daylight_through_a_10_nm_film_percent": 34, "width_of_hyperbolic_range_eV": 0.0, "absorption_of_a_small_sphere_in_water_um2_per_um3": {"400 to 700 nm": 24, "700 to 1350 nm": 9.7}, "mean_interband_ε2_from_800_to_2500_nm": 17}, "structure": {"cell": {"a": 4.173, "b": 14.788, "c": 4.205}, "sites": [["Ba", "2a", 0, 0, 0], ["Cu", "4i", 0, 0.2982, 0], ["Cu", "4j", 0, 0.2021, 0.5], ["Ge", "4j", 0, 0.3783, 0.5]], "relaxed_in": "r²SCAN", "starting_structure": "a calculated one from the Alexandria database"}, "ground_state": {"method": "r²SCAN", "program": "dft", "energy_above_hull_meV_per_atom": 72, "magnetic_order": "none"}, "notes_on_the_results": {"notes": ["The free electrons' plasma energy is 5.38 eV (5.8 along a, 4.9 along b and 5.4 along c). The plasmon is given for light polarised along a, where the crystal conducts best. That polarisation's ε₁ first rises through zero at 1.73 eV, but with an ε₂ of 12 that is too damped to count as a plasmon. The lowest zero that is sharp, or has little loss, is the plasmon at 12.19 eV.", "Up to 8 eV, the mean ε₂ of the transitions between bands has local peaks of 15 at 1.8 eV and 8.7 at 4.3 eV. For light polarised along a, the ε₂ of the transitions between bands is already over 1 at 0.3 eV, the lowest energy that is looked at, so no onset is given. A clear window, in which it stays under 1 just above the plasmon, is looked for only where the plasmon lies under 5 eV.", "At 633 nm, by axis, ε is −0.20 + 13i along a, −11 + 22i along b and 2.9 + 8.1i along c. Depending on the polarisation, it reflects 47% along a, 67% along b and 33% along c, a contrast of 33 points by the unrounded values.", "The absorption of a small sphere of it in water has no strong, clear peak between 0.5 and 5 eV, but rises to 72 μm² per μm³ by 5 eV. The sphere's plasmon needs ε₁ near −3.5 and a small ε₂.", "From 1.73 eV to 2.70 eV, ε₁ is negative for one polarisation and positive for another, and that is the widest of several such stretches. But to count as hyperbolic it has to be larger in size than ε₂ in both, and no such range is 0.05 eV wide. Within that stretch it comes nearest at 2.08 eV, where ε is −0.73 + 13i along a, −12 + 18i along b and 4.4 + 9.6i along c."]}, "run_times": {"this_property": ["r²SCAN single point with independent-particle optics (7 atoms, 450 k-points, 225-point k-mesh for the optics, 104 bands, k·p interpolation between the k-points): 79 s on 4 vCPUs (AMD EPYC)."]}}